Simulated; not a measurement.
{"formula": "In2GaF5", "space_group": "C2/c", "property": "point defect", "of": {"defect": "Mg on Ga's site"}, "method": {"name": "DD-RSH-CAM supercell at one k-point, with the atoms held where r²SCAN+rVV10 left them after a search in PBEsol, and corrected for its size", "program": "VASP 6.6.1, with our DFT code for the band gap and the permittivities, and pydefect 0.10.1 for the correction", "known_error": "Four deep acceptors' levels were 0.4 to 1.2 eV deeper than measured."}, "notes": ["Charges from +1 to −1 were calculated, in a supercell of 80 atoms whose images lie 10.8 Å apart. There, at one mean-value k-point, away from Γ, VASP relaxed eight defect structures with PBEsol, and then, with r²SCAN+rVV10, the best at each charge that the defect held. A relaxation stops, often at its first step in the second functional, once it is predicted to gain under 4 meV more in the first or 8 meV in the second, and that gain is counted. One that runs out of steps may have up to 50 meV left. The size correction (after Kumagai and Oba) uses a static permittivity of 12 to 40 by axis.", "Only the nearest neighbours are listed, so longer bonds may be left out.", "In our tests on seven alkali halides, DD-RSH-CAM's gap was within 0.45 eV of the measured one in five, and 0.8 and 1.3 eV too wide in the two fluorides. So this gap may be too wide, and levels may lie nearer one edge or both than is given.", "The remaining notes are on the crystal's structure and ground state.", "The gap of a halide in r²SCAN+rVV10 is typically 25 to 35% too narrow, by our tests."], "caution": "Some of these results are doubtful; see the notes after them.", "structure": {"cell": {"a": 17.785, "b": 4.967, "c": 7.229, "beta": 123.61}, "sites": [["In", "8f", 0.1591, 0.5361, 0.5122], ["Ga", "4a", 0, 0, 0], ["F", "4e", 0, 0.8447, 0.25], ["F", "8f", 0.062, 0.3107, 0.1622], ["F", "8f", 0.111, 0.1574, 0.6039]], "relaxed_in": "r²SCAN+rVV10", "starting_structure": "a calculated one from the Alexandria database"}, "values": {"host_band_gap_eV": 3.66, "stable_charges": [0, -1], "further_charges_may_be_stable": true, "transition_levels": [{"charges": "0/-1", "above_valence_band_eV": 0.98, "below_conduction_band_eV": 2.68}]}, "ground_state": {"method": "r²SCAN+rVV10", "program": "our DFT code", "energy_above_hull_meV_per_atom": 35, "magnetic_order": "none"}, "notes_on_the_results": {"notes": ["VASP then ran DD-RSH-CAM on two of the defect's structures and on the perfect cell, with the atoms held. Those are the states that were stable in r²SCAN or might become so, and the hybrid hasn't tested any other charge. The valence-band top is the perfect cell's highest level, moved by r²SCAN's step from its k-point to the true top, and the gap of 3.7 eV is DD-RSH-CAM's by our DFT code. DD-RSH-CAM's share of exact exchange falls from 100% at short range to 26% at long range, which is the inverse of the crystal's electronic permittivity, and is half way between at 0.4 Å.", "As the Fermi level rises through the gap, the defect's charge goes from 0 to −1. (0/−1) lies 0.98 eV above the valence-band top and 2.68 eV below the conduction-band bottom. No positive state was found to be stable in the gap (but no starting structure put a second hole into the first one's distortion).", "Counting from the valence-band top, the study from r²SCAN+rVV10's energies, in HSE06's gap of 2.9 eV, has (0/−1) at 1.03 eV. That puts (0/−1) 1.88 eV below HSE06's conduction-band bottom. That study's energy at a charge of 0 isn't plain r²SCAN's, whose self-interaction tends to spread a carrier. The trapped hole's energy is taken from its orbital, as calculated in the same structure without that carrier.", "At a charge of −1, it has 6 F at 1.93 to 2.02 Å, where Ga had 6 F at 1.85 to 1.96 Å. At a charge of 0, with one unpaired electron and 66% of the atoms' spin on one In, it has 6 F at 1.91 to 2.08 Å, where Ga had 6 F at 1.85 to 1.96 Å.", "At a charge of 0, DD-RSH-CAM leaves a force of 0.8 eV/Å, net of any in the perfect cell, on an atom, so that state might gain up to some tenths of an eV by relaxing. With self-interaction taken out, the study in r²SCAN traps a hole 1.03 eV from the valence-band top, at a charge of 0. Methods can differ by half an eV or more on such a carrier, even on one structure.", "The remaining notes are on the crystal's structure and ground state.", "The crystal's relaxation moved far from the starting structure."]}, "run_times": {"this_property": ["Our DFT code, r²SCAN DFPT permittivity and Born charges with their ground state (16 atoms, 72 k-points, further k-points of its own for the field's response): 32 s on 16 vCPUs (AMD EPYC).", "Our DFT code, RPA@r²SCAN dielectric matrix at one q-point with its ground state (16 atoms, 4 k-points, 1,109 empty bands, 150 eV screening cutoff): 24 s on 16 vCPUs (AMD EPYC).", "Our DFT code, DD-RSH-CAM single point (16 atoms, 50 k-points): 2.5 min on 16 vCPUs (AMD EPYC).", "Our DFT code, DD-RSH-CAM's screened stand-in single point with band energies (16 atoms, 50 k-points, bands at 4 k-points): 2.3 min on 16 vCPUs (AMD EPYC).", "Our DFT code, r²SCAN single point (16 atoms, 50 k-points): 10 s on 4 vCPUs (AMD EPYC).", "Our DFT code, r²SCAN single point (16 atoms, 160 k-points): 9 s on 16 vCPUs (AMD EPYC).", "Our DFT code, r²SCAN single point with band energies (16 atoms, 50 k-points, bands at 102 k-points): 12 s on 16 vCPUs (AMD EPYC).", "Our DFT code, r²SCAN single point with band energies, 2 runs (16 atoms, 50 k-points): 13 s (bands at 17 k-points) and 16 s (bands at 31 k-points) on 4 vCPUs (AMD EPYC).", "Our DFT code, HSE06 single point with band energies (16 atoms, 50 k-points, bands at 4 k-points): 2.8 min on 16 vCPUs (AMD EPYC).", "Our DFT code, r²SCAN single point with band energies (16 atoms, 72 k-points, bands at 4 k-points): 13 s on 4 vCPUs (AMD EPYC).", "Our DFT code, r²SCAN DFPT Γ-point phonons, permittivity and Born charges with their ground state (16 atoms, 72 k-points, further k-points of its own for the field's response): 65 s on 16 vCPUs (AMD EPYC).", "pydefect, finite-size charge corrections, 14 runs: 2 to 5 s each on 4 vCPUs (AMD EPYC), summing to 40 s.", "Its runs, timed or not, include those on the perfect crystal, and the semilocal search for the defect's structures."]}}